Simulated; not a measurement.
{"material": "amorphous Si₀.₆La₀.₄O₁.₈ on Si", "family": "amorphous insulators on silicon, germanium and other cubic channels", "design": {"channel": "Si", "host": "Si", "guest": "La", "share": 0.4, "nitrogen": 0}, "what": "one periodic stack of amorphous Si₀.₆La₀.₄O₁.₈ and Si(001), with two interfaces", "formula": "La16O88Si112", "method": "A stack is periodic, with two abrupt interfaces on Si(001), and has no native oxide, interlayer, hydrogen or fixed charge. The insulator has just enough extra anions to take the electrons of the faces' cut bonds. The insulator was melted and quenched between the faces by the learned potential PET-MAD, with every mass set to 25 u, under restraints that keep the channel whole, its back bonds free of anions, the anions apart and the film unpolarised. Then r²SCAN relaxed it for up to about eight steps at one k-point, with the channel's inner planes held, and lined up the two sides by the potentials at their atoms. The insulator's edges are medians over 6 cells of the glass alone, which PET-MAD quenched and r²SCAN relaxed. They are from PBE0 with 1/ε∞ of exact exchange, in one snapshot of PET-MAD's zero-point and 300 K vibrations. The channel's edges are HSE06's at r²SCAN's lattice, with the valence edge raised as spin–orbit coupling raises r²SCAN's. The code is our DFT code, but for the channel's lattice and spin–orbit shift and the glass's ε∞, which are VASP's.", "check_against_measurements": {"summary": "This method failed its check, against internal photoemission from one group on 12 channels and photoemission from seven groups on silicon. Between channels, a change in the insulator's conduction edge over the channel's valence edge was 0.68 eV off (root mean square), where 0.5 was allowed and predicting no change gives 0.70. A change of insulator was 0.69 eV off for electrons, against 0.64, and 0.87 for holes, against 0.92. Without silica, both were about twice as far off as predicting no change. Against internal photoemission, the conduction edges of insulators other than silica lay 0.5 eV too low on silicon, on average, and 0.5 eV too high on germanium. Barriers for holes were 0.7 eV too high on average, and Al₂O₃'s and HfO₂'s on silicon 0.9 to 2.3 eV too high. Nine of the alloy channels weren't compared, SiGe among them. The channel's gap, which the barrier for electrons subtracts, is unchecked, as are the density, the permittivity and the bonds.", "properties": {}}, "caveats": ["The potential feels no long-range field, and it sets where the ions near the interface end up, and so the interface's dipole. Melting eight pairs again in r²SCAN moved their mean barriers by up to 0.7 eV, and the standard errors leave that out.", "A stack has a gap if r²SCAN gives it over 0.3 eV at its one k-point. The others are averaged in, and the mean is unsound if they are the majority.", "By our own rule, a cell is partly crystallised if its cations' strongest Bragg peak is over half a perfect crystal's. Glassy ones have 0.15 to 0.4 of it, and some lie between.", "The hybrid's gaps of these glasses can miss those of real films by about 2 eV either way. Silica's is 9.9 eV against a measured 8.9 (Afanas'ev and Stesmans, 2000)."], "against_photoemission": "This very pair wasn't compared. In the check's Si₀.₆Hf₀.₄O₂ on Si, the insulator's conduction edge over the channel's valence edge is 0.28 eV above one group's measured value, and the barrier for holes is 1.22 eV above one group's measured value. In the check's SiO₂ on Si, the insulator's conduction edge over the channel's valence edge is 0.11 eV below the median of 3 series of measurements (whose values span 0.2 eV), and the barrier for holes is 1.13 eV above the median of 5 series of measurements (whose values span 0.5 eV). This design may miss by another amount.", "this_stack": {"electron_barrier_ev": 1.485, "hole_barrier_ev": 4.752, "r2scan_gap_at_one_k_point_ev": 1.059}, "mean_of_all_stacks": {"electron_barrier_ev": 2.479, "hole_barrier_ev": 3.758, "percent_with_a_gap": 90.0}, "partly_crystallised": false, "strongest_bragg_peak_of_the_cations": 0.202, "mean_atom_of_the_channel_faces": {"bonds_to_insulator_anions": 2.125, "bonds_to_insulator_cations": 0.0, "bonds_along_the_face": 0.0, "share_with_under_four_bonds": 0.0}, "largest_force_left_ev_angstrom": 0.189, "quench_ps": 14.4, "structure_from_learned_potential": {"lattice_angstrom": [[10.88, 0.0, 0.0], [0.0, 10.88, 0.0], [0.0, 0.0, 30.884]], "sites_fractional": [["Si", 0.0379, 0.063, 0.458], ["Si", 0.2637, 0.2095, 0.4397], ["Si", 0.0168, 0.5141, 0.4415], ["Si", 0.2245, 0.7284, 0.4373], ["Si", 0.537, 0.0135, 0.4411], ["Si", 0.7303, 0.2326, 0.4419], ["Si", 0.5083, 0.5229, 0.4302], ["Si", 0.7333, 0.7129, 0.4388], ["Si", 0.1332, 0.3625, 0.403], ["Si", 0.3906, 0.1077, 0.3933], ["Si", 0.1141, 0.885, 0.4018], ["Si", 0.3679, 0.6328, 0.391], ["Si", 0.6216, 0.3681, 0.395], ["Si", 0.881, 0.121, 0.4016], ["Si", 0.6365, 0.8693, 0.398], ["Si", 0.8778, 0.6145, 0.394], ["Si", 0.0001, 0.2492, 0.3554], ["Si", 0.2468, 0.9923, 0.3534], ["Si", 0.001, 0.7536, 0.3537], ["Si", 0.2453, 0.4927, 0.353], ["Si", 0.4987, 0.2476, 0.3507], ["Si", 0.7568, 0.0004, 0.3539], ["Si", 0.5023, 0.7566, 0.3517], ["Si", 0.7476, 0.4941, 0.3514], ["Si", 0.125, 0.125, 0.3082], ["Si", 0.375, 0.375, 0.3082], ["Si", 0.125, 0.625, 0.3082], ["Si", 0.375, 0.875, 0.3082], ["Si", 0.625, 0.125, 0.3082], ["Si", 0.875, 0.375, 0.3082], ["Si", 0.625, 0.625, 0.3082], ["Si", 0.875, 0.875, 0.3082], ["Si", 0.0, 0.0, 0.2642], ["Si", 0.25, 0.25, 0.2642], ["Si", 0.0, 0.5, 0.2642], ["Si", 0.25, 0.75, 0.2642], ["Si", 0.5, 0.0, 0.2642], ["Si", 0.75, 0.25, 0.2642], ["Si", 0.5, 0.5, 0.2642], ["Si", 0.75, 0.75, 0.2642], ["Si", 0.125, 0.375, 0.2202], ["Si", 0.375, 0.125, 0.2202], ["Si", 0.125, 0.875, 0.2202], ["Si", 0.375, 0.625, 0.2202], ["Si", 0.625, 0.375, 0.2202], ["Si", 0.875, 0.125, 0.2202], ["Si", 0.625, 0.875, 0.2202], ["Si", 0.875, 0.625, 0.2202], ["Si", 0.0, 0.25, 0.1761], ["Si", 0.25, 0.0, 0.1761], ["Si", 0.0, 0.75, 0.1761], ["Si", 0.25, 0.5, 0.1761], ["Si", 0.5, 0.25, 0.1761], ["Si", 0.75, 0.0, 0.1761], ["Si", 0.5, 0.75, 0.1761], ["Si", 0.75, 0.5, 0.1761], ["Si", 0.125, 0.125, 0.1321], ["Si", 0.375, 0.375, 0.1321], ["Si", 0.125, 0.625, 0.1321], ["Si", 0.375, 0.875, 0.1321], ["Si", 0.625, 0.125, 0.1321], ["Si", 0.875, 0.375, 0.1321], ["Si", 0.625, 0.625, 0.1321], ["Si", 0.875, 0.875, 0.1321], ["Si", 0.9936, 0.0073, 0.0891], ["Si", 0.2518, 0.2517, 0.0894], ["Si", 0.9987, 0.5019, 0.0859], ["Si", 0.2488, 0.7501, 0.0866], ["Si", 0.4992, 0.997, 0.0877], ["Si", 0.7563, 0.2481, 0.0864], ["Si", 0.4975, 0.5012, 0.0882], ["Si", 0.7512, 0.7474, 0.086], ["Si", 0.1269, 0.371, 0.0448], ["Si", 0.3776, 0.1303, 0.0458], ["Si", 0.1175, 0.8829, 0.0473], ["Si", 0.3736, 0.6219, 0.0417], ["Si", 0.6279, 0.3796, 0.0458], ["Si", 0.8724, 0.1182, 0.0384], ["Si", 0.621, 0.8707, 0.0422], ["Si", 0.8802, 0.6283, 0.0386], ["Si", 0.0311, 0.2239, 0.0003], ["Si", 0.233, 0.02, 0.0059], ["Si", 0.9697, 0.7998, 0.9998], ["Si", 0.2503, 0.4913, 0.9994], ["Si", 0.5372, 0.2238, 0.0048], ["Si", 0.7309, 0.9944, 0.9933], ["Si", 0.5211, 0.7213, 0.9981], ["Si", 0.7292, 0.5159, 0.9993], ["O", 0.8635, 0.5038, 0.6491], ["O", 0.4052, 0.668, 0.5562], ["O", 0.6399, 0.1201, 0.0032], ["O", 0.338, 0.902, 0.5496], ["O", 0.4277, 0.8189, 0.8682], ["O", 0.1518, 0.4698, 0.8111], ["Si", 0.0282, 0.3341, 0.9054], ["O", 0.4734, 0.7595, 0.948], ["O", 0.82, 0.6199, 0.9017], ["La", 0.6488, 0.5297, 0.6588], ["La", 0.3494, 0.0023, 0.9008], ["O", 0.1527, 0.9052, 0.7851], ["La", 0.2491, 0.502, 0.6017], ["O", 0.002, 0.9685, 0.4996], ["O", 0.5458, 0.621, 0.8819], ["O", 0.7556, 0.7216, 0.6938], ["Si", 0.9613, 0.5434, 0.6116], ["O", 0.1338, 0.1208, 0.9856], ["O", 0.1793, 0.717, 0.566], ["O", 0.6855, 0.428, 0.871], ["La", 0.5553, 0.1011, 0.7354], ["O", 0.0516, 0.796, 0.9553], ["O", 0.3348, 0.4107, 0.9646], ["La", 0.4889, 0.7541, 0.7905], ["O", 0.9833, 0.8922, 0.5782], ["O", 0.6297, 0.6029, 0.5808], ["O", 0.8624, 0.441, 0.7519], ["O", 0.9173, 0.8669, 0.7811], ["O", 0.0642, 0.6798, 0.7809], ["Si", 0.8425, 0.1116, 0.6872], ["O", 0.2788, 0.7574, 0.4866], ["O", 0.5704, 0.4716, 0.7266], ["O", 0.3515, 0.255, 0.4817], ["O", 0.9937, 0.1302, 0.6951], ["O", 0.4994, 0.7107, 0.6344], ["Si", 0.5151, 0.4048, 0.7673], ["O", 0.4005, 0.9612, 0.7703], ["O", 0.0665, 0.2255, 0.8726], ["O", 0.5214, 0.4954, 0.8111], ["O", 0.1965, 0.5413, 0.7328], ["O", 0.79, 0.7307, 0.4871], ["Si", 0.1746, 0.5768, 0.9147], ["O", 0.0537, 0.4351, 0.5937], ["La", 0.6723, 0.2066, 0.5837], ["La", 0.2877, 0.1613, 0.5543], ["O", 0.1925, 0.0881, 0.4616], ["O", 0.4397, 0.1963, 0.687], ["O", 0.6988, 0.8184, 0.8259], ["La", 0.9476, 0.5857, 0.7133], ["O", 0.9553, 0.499, 0.4895], ["Si", 0.0489, 0.8195, 0.762], ["O", 0.4599, 0.7297, 0.7177], ["La", 0.959, 0.3055, 0.5339], ["O", 0.9045, 0.3928, 0.8849], ["Si", 0.4317, 0.7049, 0.9013], ["Si", 0.2628, 0.4098, 0.723], ["O", 0.1427, 0.4345, 0.8997], ["La", 0.0186, 0.0344, 0.8414], ["Si", 0.058, 0.8129, 0.9038], ["Si", 0.9741, 0.0198, 0.5511], ["O", 0.6857, 0.9788, 0.9425], ["O", 0.3131, 0.2746, 0.6156], ["La", 0.7339, 0.8105, 0.905], ["O", 0.0631, 0.6288, 0.64], ["La", 0.8175, 0.2877, 0.7909], ["O", 0.7689, 0.1573, 0.7304], ["Si", 0.7949, 0.4786, 0.9051], ["O", 0.2538, 0.089, 0.8221], ["La", 0.2492, 0.3063, 0.8378], ["Si", 0.7765, 0.91, 0.7958], ["Si", 0.2622, 0.0094, 0.7775], ["Si", 0.4548, 0.807, 0.674], ["Si", 0.399, 0.3218, 0.9297], ["O", 0.3358, 0.4218, 0.6771], ["O", 0.0503, 0.8088, 0.7106], ["O", 0.5693, 0.8411, 0.5619], ["O", 0.3059, 0.9567, 0.9665], ["O", 0.6287, 0.1251, 0.4559], ["O", 0.3054, 0.6638, 0.7989], ["O", 0.8521, 0.102, 0.5523], ["O", 0.4918, 0.0772, 0.5614], ["O", 0.1614, 0.574, 0.9668], ["O", 0.001, 0.2939, 0.954], ["O", 0.3139, 0.2208, 0.9065], ["La", 0.117, 0.8401, 0.6381], ["O", 0.8217, 0.9596, 0.6822], ["O", 0.9338, 0.8661, 0.8815], ["O", 0.8471, 0.8735, 0.9838], ["O", 0.4442, 0.3976, 0.8849], ["O", 0.1536, 0.3097, 0.7188], ["O", 0.529, 0.3478, 0.5341], ["O", 0.0919, 0.6728, 0.888], ["O", 0.7683, 0.3101, 0.4842], ["O", 0.5797, 0.9028, 0.6777], ["O", 0.6305, 0.6233, 0.9832], ["O", 0.2864, 0.4008, 0.5389], ["Si", 0.1868, 0.5904, 0.7851], ["O", 0.1584, 0.9136, 0.8872], ["Si", 0.4139, 0.303, 0.6531], ["O", 0.5791, 0.2764, 0.7811], ["Si", 0.483, 0.9455, 0.5393], ["O", 0.4296, 0.4867, 0.4738], ["O", 0.003, 0.1998, 0.4747], ["O", 0.7644, 0.4395, 0.9547], ["O", 0.3627, 0.375, 0.7614], ["O", 0.4929, 0.9493, 0.4872], ["Si", 0.7177, 0.8627, 0.6984], ["La", 0.7144, 0.5018, 0.52], ["La", 0.9822, 0.7323, 0.5179], ["O", 0.2088, 0.086, 0.736], ["O", 0.5137, 0.2586, 0.9529], ["O", 0.3261, 0.8619, 0.6578], ["O", 0.7994, 0.0447, 0.8157], ["O", 0.089, 0.11, 0.5643], ["O", 0.0226, 0.1891, 0.7787], ["O", 0.6906, 0.9049, 0.7502], ["Si", 0.4067, 0.3779, 0.5081], ["O", 0.9006, 0.6163, 0.5718], ["O", 0.6199, 0.6116, 0.4501], ["Si", 0.5315, 0.7089, 0.5824], ["O", 0.3153, 0.6139, 0.9028], ["Si", 0.0892, 0.1783, 0.7323], ["Si", 0.2959, 0.7604, 0.538], ["Si", 0.5504, 0.4822, 0.863], ["O", 0.5366, 0.3608, 0.6324], ["O", 0.7864, 0.1757, 0.6458], ["O", 0.1148, 0.6301, 0.4524], ["O", 0.785, 0.3733, 0.5703]]}, "structure_after_r2scan": {"lattice_angstrom": [[10.88, 0.0, 0.0], [0.0, 10.88, 0.0], [0.0, 0.0, 30.884]], "sites_fractional": [["Si", 0.0357, 0.0701, 0.4559], ["Si", 0.2619, 0.2169, 0.438], ["Si", 0.015, 0.5213, 0.4408], ["Si", 0.2254, 0.731, 0.4368], ["Si", 0.5378, 0.0183, 0.4412], ["Si", 0.728, 0.2389, 0.4427], ["Si", 0.5128, 0.5277, 0.4299], ["Si", 0.7372, 0.7209, 0.4368], ["Si", 0.1305, 0.3671, 0.4027], ["Si", 0.3899, 0.1112, 0.3934], ["Si", 0.1161, 0.8885, 0.4027], ["Si", 0.3691, 0.6339, 0.3915], ["Si", 0.6214, 0.3707, 0.3951], ["Si", 0.8804, 0.1276, 0.4026], ["Si", 0.6365, 0.8752, 0.3972], ["Si", 0.8798, 0.6202, 0.3926], ["Si", 0.9997, 0.2506, 0.3549], ["Si", 0.2477, 0.9936, 0.3532], ["Si", 0.005, 0.7572, 0.3531], ["Si", 0.246, 0.4943, 0.3529], ["Si", 0.5001, 0.2489, 0.3504], ["Si", 0.7591, 0.0049, 0.3536], ["Si", 0.5033, 0.7579, 0.3516], ["Si", 0.7486, 0.4961, 0.3513], ["Si", 0.125, 0.125, 0.3082], ["Si", 0.375, 0.375, 0.3082], ["Si", 0.125, 0.625, 0.3082], ["Si", 0.375, 0.875, 0.3082], ["Si", 0.625, 0.125, 0.3082], ["Si", 0.875, 0.375, 0.3082], ["Si", 0.625, 0.625, 0.3082], ["Si", 0.875, 0.875, 0.3082], ["Si", 0.0, 0.0, 0.2642], ["Si", 0.25, 0.25, 0.2642], ["Si", 0.0, 0.5, 0.2642], ["Si", 0.25, 0.75, 0.2642], ["Si", 0.5, 0.0, 0.2642], ["Si", 0.75, 0.25, 0.2642], ["Si", 0.5, 0.5, 0.2642], ["Si", 0.75, 0.75, 0.2642], ["Si", 0.125, 0.375, 0.2202], ["Si", 0.375, 0.125, 0.2202], ["Si", 0.125, 0.875, 0.2202], ["Si", 0.375, 0.625, 0.2202], ["Si", 0.625, 0.375, 0.2202], ["Si", 0.875, 0.125, 0.2202], ["Si", 0.625, 0.875, 0.2202], ["Si", 0.875, 0.625, 0.2202], ["Si", 0.0, 0.25, 0.1761], ["Si", 0.25, 0.0, 0.1761], ["Si", 0.0, 0.75, 0.1761], ["Si", 0.25, 0.5, 0.1761], ["Si", 0.5, 0.25, 0.1761], ["Si", 0.75, 0.0, 0.1761], ["Si", 0.5, 0.75, 0.1761], ["Si", 0.75, 0.5, 0.1761], ["Si", 0.125, 0.125, 0.1321], ["Si", 0.375, 0.375, 0.1321], ["Si", 0.125, 0.625, 0.1321], ["Si", 0.375, 0.875, 0.1321], ["Si", 0.625, 0.125, 0.1321], ["Si", 0.875, 0.375, 0.1321], ["Si", 0.625, 0.625, 0.1321], ["Si", 0.875, 0.875, 0.1321], ["Si", 0.9941, 0.0068, 0.0892], ["Si", 0.2524, 0.2508, 0.0896], ["Si", 0.9981, 0.5016, 0.0865], ["Si", 0.2474, 0.7507, 0.0873], ["Si", 0.4986, 0.9971, 0.0879], ["Si", 0.7543, 0.2486, 0.0867], ["Si", 0.4961, 0.5017, 0.0884], ["Si", 0.7503, 0.7473, 0.086], ["Si", 0.1249, 0.3697, 0.0456], ["Si", 0.3752, 0.1276, 0.0456], ["Si", 0.1157, 0.8797, 0.0474], ["Si", 0.3693, 0.622, 0.0422], ["Si", 0.6231, 0.3774, 0.0461], ["Si", 0.871, 0.1188, 0.0392], ["Si", 0.6192, 0.871, 0.0425], ["Si", 0.8782, 0.6251, 0.0386], ["Si", 0.0289, 0.2229, 0.0016], ["Si", 0.2291, 0.0181, 0.0064], ["Si", 0.9659, 0.7964, 0.0008], ["Si", 0.2448, 0.4917, 0.0005], ["Si", 0.5337, 0.2216, 0.0047], ["Si", 0.7326, 0.9948, 0.9946], ["Si", 0.518, 0.7205, 0.9997], ["Si", 0.7242, 0.5141, 0.0004], ["O", 0.855, 0.5155, 0.6476], ["O", 0.4007, 0.6739, 0.5564], ["O", 0.6394, 0.1215, 0.0027], ["O", 0.3382, 0.9081, 0.5499], ["O", 0.417, 0.8243, 0.8704], ["O", 0.1394, 0.4749, 0.8105], ["Si", 0.0185, 0.3354, 0.9069], ["O", 0.4731, 0.7582, 0.9488], ["O", 0.8082, 0.6222, 0.9035], ["La", 0.641, 0.5336, 0.6602], ["La", 0.329, 0.007, 0.9003], ["O", 0.1351, 0.9149, 0.785], ["La", 0.242, 0.5084, 0.5992], ["O", 0.0001, 0.9784, 0.4995], ["O", 0.5327, 0.6245, 0.8806], ["O", 0.7459, 0.7274, 0.695], ["Si", 0.9531, 0.5549, 0.6102], ["O", 0.1303, 0.1194, 0.9858], ["O", 0.1751, 0.7257, 0.5653], ["O", 0.6758, 0.4324, 0.871], ["La", 0.5366, 0.1046, 0.7323], ["O", 0.0439, 0.7989, 0.9553], ["O", 0.3291, 0.4126, 0.9653], ["La", 0.4759, 0.7614, 0.7914], ["O", 0.9859, 0.9082, 0.5787], ["O", 0.6242, 0.6065, 0.5818], ["O", 0.8479, 0.4465, 0.7488], ["O", 0.9018, 0.8705, 0.7824], ["O", 0.0523, 0.6865, 0.7808], ["Si", 0.8277, 0.1186, 0.6867], ["O", 0.276, 0.7661, 0.4864], ["O", 0.5583, 0.4723, 0.7271], ["O", 0.352, 0.2687, 0.4786], ["O", 0.978, 0.1394, 0.6956], ["O", 0.4898, 0.7136, 0.635], ["Si", 0.4995, 0.4053, 0.7671], ["O", 0.3839, 0.9677, 0.7703], ["O", 0.0557, 0.2271, 0.8737], ["O", 0.5071, 0.4932, 0.8113], ["O", 0.1866, 0.5489, 0.7326], ["O", 0.7898, 0.7398, 0.4859], ["Si", 0.1643, 0.5786, 0.9163], ["O", 0.0459, 0.4467, 0.5926], ["La", 0.6707, 0.219, 0.5801], ["La", 0.2916, 0.1669, 0.5501], ["O", 0.1923, 0.0984, 0.4621], ["O", 0.4218, 0.2006, 0.685], ["O", 0.6815, 0.8283, 0.8267], ["La", 0.9402, 0.591, 0.7122], ["O", 0.9499, 0.5083, 0.4886], ["Si", 0.0331, 0.8261, 0.7624], ["O", 0.4523, 0.7357, 0.7185], ["La", 0.9597, 0.3162, 0.532], ["O", 0.8954, 0.3952, 0.8865], ["Si", 0.4221, 0.7083, 0.9026], ["Si", 0.2488, 0.416, 0.7219], ["O", 0.1332, 0.4362, 0.9009], ["La", 0.0014, 0.038, 0.8423], ["Si", 0.0435, 0.8119, 0.9035], ["Si", 0.9769, 0.0336, 0.5502], ["O", 0.6949, 0.9838, 0.9426], ["O", 0.308, 0.2838, 0.612], ["La", 0.7186, 0.8115, 0.9067], ["O", 0.0545, 0.6374, 0.6398], ["La", 0.8012, 0.2933, 0.7887], ["O", 0.7515, 0.1627, 0.7296], ["Si", 0.7847, 0.4802, 0.9059], ["O", 0.239, 0.0957, 0.8226], ["La", 0.2354, 0.3129, 0.8379], ["Si", 0.7613, 0.9172, 0.7963], ["Si", 0.2463, 0.0176, 0.7778], ["Si", 0.4459, 0.8107, 0.6743], ["Si", 0.3912, 0.3228, 0.9303], ["O", 0.3216, 0.4265, 0.6759], ["O", 0.0345, 0.8168, 0.711], ["O", 0.5678, 0.8445, 0.5632], ["O", 0.3002, 0.9548, 0.9662], ["O", 0.6287, 0.1292, 0.4573], ["O", 0.2933, 0.6694, 0.7996], ["O", 0.8548, 0.1162, 0.5524], ["O", 0.494, 0.0807, 0.5616], ["O", 0.1524, 0.5737, 0.9685], ["O", 0.9942, 0.2936, 0.9555], ["O", 0.3034, 0.2252, 0.9065], ["La", 0.1091, 0.8465, 0.6383], ["O", 0.8089, 0.9664, 0.6825], ["O", 0.9189, 0.8653, 0.8818], ["O", 0.8421, 0.8696, 0.9863], ["O", 0.4357, 0.3996, 0.8858], ["O", 0.1363, 0.3192, 0.7179], ["O", 0.5166, 0.3458, 0.5368], ["O", 0.0794, 0.6713, 0.889], ["O", 0.7622, 0.317, 0.4856], ["O", 0.5695, 0.9073, 0.6777], ["O", 0.6267, 0.6225, 0.9845], ["O", 0.2791, 0.4146, 0.5353], ["Si", 0.1748, 0.5967, 0.7851], ["O", 0.1418, 0.9138, 0.8861], ["Si", 0.4025, 0.3096, 0.6514], ["O", 0.5604, 0.2748, 0.7805], ["Si", 0.484, 0.9492, 0.5395], ["O", 0.446, 0.4999, 0.477], ["O", 0.0033, 0.2087, 0.4735], ["O", 0.7546, 0.4379, 0.9552], ["O", 0.3473, 0.3778, 0.7604], ["O", 0.4948, 0.952, 0.4875], ["Si", 0.7068, 0.8683, 0.699], ["La", 0.7154, 0.517, 0.5191], ["La", 0.982, 0.7467, 0.5163], ["O", 0.1948, 0.0966, 0.7365], ["O", 0.505, 0.256, 0.953], ["O", 0.3175, 0.8673, 0.6587], ["O", 0.7869, 0.0521, 0.8157], ["O", 0.0926, 0.1242, 0.5622], ["O", 0.0083, 0.1975, 0.7792], ["O", 0.6772, 0.9112, 0.7506], ["Si", 0.4043, 0.3878, 0.5075], ["O", 0.8965, 0.6317, 0.5704], ["O", 0.6266, 0.617, 0.4476], ["Si", 0.5261, 0.7129, 0.5832], ["O", 0.305, 0.6184, 0.9052], ["Si", 0.0741, 0.1876, 0.7325], ["Si", 0.293, 0.7679, 0.5377], ["Si", 0.5396, 0.4844, 0.8629], ["O", 0.529, 0.3676, 0.6339], ["O", 0.7717, 0.1819, 0.6452], ["O", 0.1149, 0.6344, 0.4532], ["O", 0.785, 0.3868, 0.5691]]}, "definitions": "The barrier for holes is the channel's valence edge less the insulator's, and that for electrons is the insulator's conduction edge less the channel's. By our own rule, the glass's valence edge passes over one filled level for every 20 anions, which in oxides usually puts it 0.2 to 0.7 eV under the highest, and with nitrogen can put it further. Its conduction edge passes over up to as many empty levels that are spread over fewer than ten atoms.", "run_times": ["r²SCAN and HSE06 on the channel's crystal in our DFT code (8 atoms): 26 s on 16 vCPUs (Intel Xeon).", "melt, quench and vibrations of the glass with PET-MAD, 6 runs (112 atoms): 1,949 to 2,708 s each on 4 vCPUs (AMD EPYC).", "r²SCAN relaxation of the glass in our DFT code, 6 runs (112 atoms): 209 to 543 s each on 16 vCPUs (AMD EPYC).", "levels of the glass in our DFT code, once with HSE06 and twice with dielectric-dependent PBE0, 6 runs (112 atoms): 307 to 638 s each on 16 vCPUs (AMD EPYC).", "melt and quench of the insulator on the channel with PET-MAD, 10 runs (216 atoms): 477 to 1,360 s each on 16 vCPUs (AMD EPYC, Intel Xeon).", "r²SCAN relaxation of the stack in our DFT code, 10 runs (216 atoms): 111 to 256 s each on 16 vCPUs (AMD EPYC, Intel Xeon)."]}